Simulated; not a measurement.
{"formula": "Zr2FeAs", "space_group": "P2_1/m", "property": "plasma frequency and Fermi velocity", "method": {"name": "r²SCAN", "program": "The DFT code and BoltzTraP2 26.3.1", "known_error": "In our tests on 28 metals, its plasma frequencies missed the measured ones by 13% in the median and were mostly too high, most of all in the magnets Fe and FeSn, at 1.7 and 2.6 times the measured."}, "notes": ["BoltzTraP2 interpolated the bands from 392 irreducible k-points. The sums over the Fermi surface are at 300 K, without spin–orbit coupling. The plasma frequency is Drude's, unscreened. All electrons are taken to have one mean free path λ, which isn't calculated. Correlations that make electrons heavier are left out.", "These are the figures of the magnetic order that is given, and can change much with that order.", "The remaining notes are on the crystal's structure and ground state.", "r²SCAN puts the magnetic metals Cr, Fe and Co too low in energy beside many of their compounds, so one that has been made can seem unstable, most of all where that element is among its competing phases.", "r²SCAN can give a metal moments that are too large, or that the real one lacks, and can choose the wrong order."], "structure": {"cell": {"a": 5.426, "b": 3.691, "c": 7.712, "beta": 109.87}, "sites": [["Zr", "2e", 0.2033, 0.25, 0.4194], ["Zr", "2e", 0.7282, 0.25, 0.9362], ["Fe", "2e", 0.1208, 0.25, 0.7858], ["As", "2e", 0.631, 0.25, 0.2873]], "relaxed_in": "r²SCAN", "starting_structure": "a calculated one from the Alexandria database"}, "values": {"plasma_frequency_eV": 2.28, "rms_fermi_velocity_1e5_m_per_s": 2.71, "resistivity_times_mean_free_path_1e-16_ohm_m2": 27.1, "lowest_plasma_frequency_eV": 1.62, "highest_plasma_frequency_eV": 2.63, "resistivity_times_mean_free_path_along_best_axis_1e-16_ohm_m2": 20.9, "resistivity_times_mean_free_path_along_worst_axis_1e-16_ohm_m2": 45.7}, "ground_state": {"method": "r²SCAN", "program": "dft", "energy_above_hull_meV_per_atom": 140, "magnetic_order": "antiferromagnetic"}, "notes_on_the_results": {"notes": ["The plasma frequency is 2.63 eV along b, 2.47 at 14° from [101] and 1.62 at 7° from [10−1], with a root mean square of 2.28. On their own k-mesh, these sums have 0.49 states per eV and atom at the Fermi level.", "The resistivity times λ is 20.9 × 10⁻¹⁶ Ω m² along b, 24.3 at 19° from [101] and 45.7 at 2° from [10−1], with a harmonic mean of 27.1."]}, "run_times": {"this_property": ["r²SCAN single point with band energies, 3 runs (8 atoms, 672 k-points, spin-polarised): from 32 s (bands at 160 k-points) to 73 s (bands at 320 k-points) on 16 vCPUs, summing to 2.3 min.", "BoltzTraP2, band interpolation and Boltzmann transport, 2 runs (8 atoms, 8 bands): 4 s (160 irreducible k-points) and 5 s (392 irreducible k-points) on 4 vCPUs (AMD EPYC).", "Together these used 37 vCPU-minutes."]}}